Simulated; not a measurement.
{"formula": "BaLaSn", "space_group": "I4/mmm", "property": "optical response and colour of a metal", "method": {"name": "r²SCAN", "program": "dft", "known_error": "In our tests on 21 metals, its reflectance near 633 nm missed the measured one by 4 percentage points in the median, but by 19 to 28 in copper, TiN and AuAl₂, and in an earlier test by 38 in VN."}, "notes": ["The spectrum is that of independent particles, without local fields or spin–orbit coupling. The free electrons' damping isn't calculated, but taken as 0.1 eV. The transitions between bands are smeared by 0.1 eV, and their lifetimes, which would smooth peaks and dips, are left out.", "A reflectance is a flat surface's at normal incidence, and the colour is that of its mirror reflection in daylight. They and ε are means over polarisations. The film is free-standing and has that mean ε, and the sunlight is AM1.5G. The sphere is far smaller than the wavelength, and a value for a range is a mean over photon energy. The dip is the lowest clear local minimum from 390 to 750 nm, and its place is only rough.", "r²SCAN misplaces the f levels of La, so the transitions from or to them are unreliable.", "The lowest plasmon is taken as the first energy at which ε₁ rises through zero with an ε₂ under 2, or under 5 if that zero is sharp. The strongest peak of energy loss can lie far higher. Over 8 eV ε₁ often grazes zero, so the plasmon can be many eV wide, and another zero could have counted. Its energy hasn't been tested against measurement."], "values": {"unscreened_plasma_energy_of_free_electrons_eV": 2.01, "least_unscreened_plasma_energy_over_polarisations_eV": 0.41, "polarisation_of_plasmon_and_onset": "across c", "lowest_plasmon_eV": 9.88, "interband_onset_eV": null, "reflectance_percent": {"450 nm": 44, "550 nm": 41, "633 nm": 40, "650 nm": 39}, "permittivity_at_633_nm": {"ε1": 6.1, "ε2": 12}, "dip_in_reflectance": {"wavelength_nm": 680, "reflectance_percent": 37}, "interband_ε2": {"0.5 eV": 26, "0.75 eV": 15, "1 eV": 21, "1.25 eV": 20, "1.5 eV": 15, "2 eV": 13, "3 eV": 8.4, "5 eV": 6.1}, "colour_CIELAB": {"L*": 71, "a*": 0, "b*": -2, "C*": 2}, "sunlight_absorbed_by_an_opaque_piece_percent": 55, "daylight_through_a_10_nm_film_percent": 34, "width_of_hyperbolic_range_eV": 0.0, "absorption_of_a_small_sphere_in_water_um2_per_um3": {"400 to 700 nm": 20, "700 to 1350 nm": 7.9}, "mean_interband_ε2_from_800_to_2500_nm": 18}, "structure": {"cell": {"a": 5.097, "c": 18.667}, "sites": [["Ba", "4e", 0, 0, 0.1799], ["La", "4c", 0, 0.5, 0], ["Sn", "4e", 0, 0, 0.3781]], "relaxed_in": "r²SCAN", "starting_structure": "a calculated one from the Alexandria database"}, "ground_state": {"method": "r²SCAN", "program": "dft", "energy_above_hull_meV_per_atom": 30, "magnetic_order": "none"}, "notes_on_the_results": {"notes": ["The free electrons' plasma energy is 2.01 eV (2.4 across c and 0.4 along c). The plasmon is given for light polarised across c, where the crystal conducts best. That polarisation's ε₁ first rises through zero at 0.73 eV, but with an ε₂ of 17 that is too damped to count as a plasmon. The lowest zero that is sharp, or has little loss, is the plasmon at 9.88 eV.", "Up to 8 eV, the mean ε₂ of the transitions between bands has local peaks of 27 at 0.4 eV and 21 at 1.1 eV. For light polarised across c, the ε₂ of the transitions between bands is already over 1 at 0.3 eV, the lowest energy that is looked at, so no onset is given. A clear window, in which it stays under 1 just above the plasmon, is looked for only where the plasmon lies under 5 eV.", "At 633 nm, depending on the polarisation, it reflects 39% across c and 42% along c, a contrast of 3 points.", "Between 0.5 and 5 eV, a small sphere of it in water absorbs with its most prominent peak at 1.64 eV, where its cross-section for each volume is 12 μm² per μm³ and ε is 2.1 + 8.9i for the polarisation that absorbs most. By 5 eV that cross-section has risen further, to 73. The sphere's plasmon needs ε₁ near −3.5 and a small ε₂.", "From 4.57 eV to 5.26 eV, ε₁ is negative for one polarisation and positive for another, and that is the widest of several such stretches. But to count as hyperbolic it has to be larger in size than ε₂ in both, and no such range is 0.05 eV wide. Within that stretch it comes nearest at 4.88 eV, where ε is −1.8 + 5.7i across c and 1.8 + 5.6i along c."]}, "run_times": {"this_property": ["r²SCAN single point with independent-particle optics (6 atoms, 243 k-points, 134 bands, k·p interpolation between the k-points): 84 s on 4 vCPUs (AMD EPYC)."]}}